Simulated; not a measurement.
{"formula": "Cs4KHg3F12", "space_group": "Im-3m", "property": "magnetic moments under pressure", "method": {"name": "r²SCAN, from cells of slightly less and more volume with the shape and atoms relaxed, at 0 K", "program": "dft", "known_error": "In our tests of r²SCAN on three strongly magnetic metals, the net moment's fall with pressure was within 12% of the measured one in two of them, but three times too small in YFe₂, and in 29 crystals whose d ln m/d ln V was 1 or more, another meta-GGA found no magnetic order in half, and typically differed by a factor of two in the rest."}, "notes": ["The values leave out spin–orbit coupling.", "The remaining notes are on the crystal's structure and ground state.", "Without a U, r²SCAN can turn an insulating oxide or halide with moments into a metal.", "r²SCAN can give a metal moments that are too large, or that the real one lacks, and can choose the wrong order."], "caution": "The crystal's structure or ground state is in some doubt; see the notes after the results.", "structure": {"cell": {"a": 9.269}, "sites": [["Cs", "8c", 0.25, 0.25, 0.25], ["K", "2a", 0, 0, 0], ["Hg", "6b", 0, 0.5, 0.5], ["F", "12d", 0.25, 0, 0.5], ["F", "12e", 0.2709, 0, 0]], "relaxed_in": "r²SCAN", "starting_structure": "a calculated one from the Alexandria database"}, "values": {"log_moment_slope_with_log_volume": 0.12, "hydrostatic_bulk_modulus_GPa": 44.0}, "ground_state": {"method": "r²SCAN", "program": "dft", "energy_above_hull_meV_per_atom": 0, "magnetic_order": "ferromagnetic", "kind_of_order_is_decided_in_this_method": false}, "notes_on_the_results": {"notes": ["With 2% less and more volume (steps of 0.02 in ln V), and the shape and atoms relaxed, in the same magnetic order, the pressure changes by +0.93 and −0.83 GPa, which is a bulk modulus of 44.0 GPa.", "The integral of the spin density's size, which is 0.06 μB per atom, changes by −0.25% when squeezed and by +0.25% when stretched, so d ln m/d ln V is 0.12. The net moment doesn't change.", "The remaining notes are on the crystal's structure and ground state.", "The ground state's Fermi level lies about 0.2 eV below a gap of about 2.8 eV, with 1 hole between them for every 20 atoms. A functional without exact exchange, or a high symmetry, can spread out a carrier that the real crystal traps."]}, "run_times": {"this_property": ["r²SCAN relaxation in a fixed cell, 3 runs (20 atoms, 6×6×6 k-mesh, spin-polarised): from 10 s to 27 s (both of those: 3 steps) on 16 vCPUs, summing to 55 s."]}}